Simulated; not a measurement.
{"formula": "Sc4SiPTe2", "space_group": "P2/m", "property": "plasma frequency and Fermi velocity", "method": {"name": "r²SCAN", "program": "The DFT code and BoltzTraP2 26.3.1", "known_error": "In our tests on 28 metals, its plasma frequencies missed the measured ones by 13% in the median and were mostly too high, most of all in the magnets Fe and FeSn, at 1.7 and 2.6 times the measured."}, "notes": ["BoltzTraP2 interpolated the bands from 330 irreducible k-points. The sums over the Fermi surface are at 300 K, without spin–orbit coupling. The plasma frequency is Drude's, unscreened. All electrons are taken to have one mean free path λ, which isn't calculated. Correlations that make electrons heavier are left out."], "values": {"plasma_frequency_eV": 3.26, "rms_fermi_velocity_1e5_m_per_s": 5.23, "resistivity_times_mean_free_path_1e-16_ohm_m2": 25.3, "lowest_plasma_frequency_eV": 2.47, "highest_plasma_frequency_eV": 3.67, "resistivity_times_mean_free_path_along_best_axis_1e-16_ohm_m2": 20.6, "resistivity_times_mean_free_path_along_worst_axis_1e-16_ohm_m2": 40.0}, "structure": {"cell": {"a": 6.852, "b": 3.949, "c": 7.032, "beta": 108.86}, "sites": [["Sc", "2m", 0.2639, 0, 0.79], ["Sc", "2n", 0.2387, 0.5, 0.2137], ["Si", "1a", 0, 0, 0], ["P", "1e", 0.5, 0.5, 0], ["Te", "1f", 0, 0.5, 0.5], ["Te", "1g", 0.5, 0, 0.5]], "relaxed_in": "r²SCAN", "starting_structure": "a calculated one from the Alexandria database"}, "ground_state": {"method": "r²SCAN", "program": "dft", "energy_above_hull_meV_per_atom": 31, "magnetic_order": "none"}, "notes_on_the_results": {"notes": ["The plasma frequency is 3.67 eV along b, 3.50 along a and 2.47 normal to the ab plane, with a root mean square of 3.26. On their own k-mesh, these sums have 0.33 states per eV and atom at the Fermi level.", "The resistivity times λ is 20.6 × 10⁻¹⁶ Ω m² along b, 22.2 along a and 40.0 normal to the ab plane, with a harmonic mean of 25.3."]}, "run_times": {"this_property": ["r²SCAN single point with band energies, 3 runs (8 atoms, 250 k-points): from 7 s (bands at 113 k-points) to 12 s (bands at 320 k-points) on 16 vCPUs (AMD EPYC), summing to 31 s.", "BoltzTraP2, band interpolation and Boltzmann transport, 2 runs (8 atoms, 4 bands): 3 s (113 irreducible k-points) and 4 s (330 irreducible k-points) on 4 vCPUs (AMD EPYC).", "Together these used 8.7 vCPU-minutes."]}}